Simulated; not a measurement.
{"formula": "TiTa5C6", "space_group": "C2/m", "property": "relaxed structure and formation energy", "method": {"name": "r²SCAN", "program": "dft", "known_error": "On alloys and other crystals with few anions or none in our tests, it missed measured formation enthalpies by 0.05 eV per atom and volumes by 1.5% on average. Its competing phases and elements may have used one too. Put on one zero, their energies agreed within 0.13 meV per atom in nine of ten, but about one magnetic run in fifty ended in another state."}, "notes": ["A learned potential took the relaxation's first steps, and DFT finished it. No distortion of lower symmetry was looked for, except any that an order of spins or orbitals brings, so the crystal may be unstable against one.", "The values with spin–orbit coupling rest on a further run, with no atom moved. All the others leave it out.", "The hull is built from a list of measured and predicted phases of these elements, in the same method. Most of those were relaxed by a learned potential and then loosely by DFT, which in a few left the potential's cell as it was.", "In our tests the cohesive energies of 22 transition metals missed by 0.4 eV per atom on average, and a compound carries its elements' errors in proportion.", "The states at the Fermi level are averaged over about 0.1 eV.", "A label such as Ta1 counts that element's sites, in the structure's order.", "The formation energy is relative to ω-Ti (lower in r²SCAN than its usual form), bcc Ta and graphite.", "Our list of phases has no other structure of this formula, so none was compared."], "values": {"formation_energy_eV_per_atom": -0.773, "energy_above_hull_meV_per_atom": 0, "cohesive_energy_eV_per_atom": 8.29, "band_gap_eV": 0.0, "states_at_fermi_level_per_eV_per_atom": 0.31, "unenhanced_sommerfeld_coefficient_mJ_per_K2_per_mol_of_atoms": 0.73, "density_g_per_cm3": 12.94, "volume_Å3_per_atom": 10.96, "magnetic_order": "none", "formation_energy_with_spin_orbit_eV_per_atom": -0.767, "band_gap_with_spin_orbit_eV": 0.0, "states_at_fermi_level_with_spin_orbit_per_eV_per_atom": 0.31, "dimensions_of_bonding": 3, "is_polar": false, "nearest_neighbours_Å": {"Ti–C": 2.2, "Ta–C": 2.21}, "neighbours": {"Ti": "6 C (2 at 2.20 and 4 at 2.21 Å) and 12 Ta (4 at 3.13 and 8 at 3.14 Å) [TiC₆ octahedron]", "Ta1": "6 C (4 at 2.22 and 2 at 2.24 Å), 10 Ta (4 at 3.13, 4 at 3.14 and 2 at 3.16 Å) and 2 Ti at 3.14 Å [TaC₆ octahedron]", "Ta2": "6 C at 2.22 Å, 9 Ta (7 at 3.14 and 2 at 3.15 Å) and 3 Ti at 3.14 Å [TaC₆ octahedron]", "Ta3": "6 C (2 at 2.21, 2 at 2.22 and 2 at 2.25 Å), 10 Ta at 3.10 to 3.16 Å and 2 Ti at 3.13 Å [TaC₆ octahedron]", "C1": "1 Ti at 2.20 Å and 5 Ta (2 at 2.21, 2 at 2.22 and 1 at 2.24 Å)", "C2": "1 Ti at 2.21 Å and 5 Ta (4 at 2.22 and 1 at 2.25 Å)"}, "lowest_mixture_of_other_formulas": [{"formula": "TiTa4C5", "space_group": "I4/m", "share_of_atoms": 0.833, "formation_energy_eV_per_atom": -0.79, "structure_is_from": "our own calculations"}, {"formula": "TaC", "space_group": "Fm-3m", "share_of_atoms": 0.167, "formation_energy_eV_per_atom": -0.688, "structure_is_from": "the Materials Project"}], "energy_above_that_mixture_meV_per_atom": 0}, "structure": {"cell": {"a": 5.44, "b": 9.424, "c": 5.439, "beta": 109.46}, "sites": [["Ti", "2a", 0, 0, 0], ["Ta", "2d", 0, 0.5, 0.5], ["Ta", "4g", 0, 0.3334, 0], ["Ta", "4h", 0, 0.1647, 0.5], ["C", "4i", 0.2482, 0, 0.7523], ["C", "8j", 0.2485, 0.1656, 0.2491]], "relaxed_in": "r²SCAN", "before_relaxation": {"source": "a calculated one from the Alexandria database", "space_group": "C2/m", "cell": {"a": 5.468, "b": 9.459, "c": 5.461, "beta": 109.58}, "sites": [["Ti", "2a", 0, 0, 0], ["Ta", "2d", 0, 0.5, 0.5], ["Ta", "4g", 0, 0.3332, 0], ["Ta", "4h", 0, 0.165, 0.5], ["C", "4i", 0.2482, 0, 0.7523], ["C", "8j", 0.2484, 0.1655, 0.249]]}}, "notes_on_the_results": {"notes": ["The relaxed crystal is itself among the listed phases, one from Alexandria.", "No lower state came from starting with parallel spins."]}, "run_times": {"relaxation_and_ground_state": ["The learned potential PET-MAD, first guess at the structure, which DFT may not use (12 atoms): 14 s on 4 vCPUs (Intel Xeon).", "r²SCAN single point, 2 runs (12 atoms): 11 s (294 k-points, light settings) and 15 s (80 k-points, spin-polarised) on 4 vCPUs (AMD EPYC).", "r²SCAN single point, 3 runs (12 atoms): from 9 s (294 k-points, spin-polarised, light settings) to 12 s (9×9×9 k-mesh) on 16 vCPUs (AMD EPYC), summing to 31 s.", "r²SCAN relaxation (12 atoms, 288 k-points, 5 steps): 12 s on 16 vCPUs (AMD EPYC).", "r²SCAN single point with band energies (12 atoms, 7×7×7 k-mesh, bands at 476 k-points): 15 s on 16 vCPUs (AMD EPYC).", "r²SCAN single point with density of states (12 atoms, 135 k-points, 1,080-point k-mesh for the density of states): 12 s on 16 vCPUs (AMD EPYC).", "r²SCAN+SOC single point with density of states (12 atoms, 135 k-points, 1,080-point k-mesh for the density of states): 37 s on 16 vCPUs (AMD EPYC).", "Together these used 31 vCPU-minutes."]}}